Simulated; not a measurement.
{"formula": "C13H9AgN4O3", "space_group": "Cc", "property": "band gap under pressure", "method": {"name": "r²SCAN+rVV10, from cells of slightly less and more volume with the shape and atoms relaxed, at 0 K", "program": "dft", "known_error": "In our tests of r²SCAN on nine mostly stiff crystals without moments, the gap's dE/d ln V was on average 1.0 eV from the measured one and its dE/dP 7 meV per GPa, though a soft crystal's error per GPa can be many times that."}, "notes": ["Its molecules, chains or layers are only weakly bound to one another, so the modulus, and any slope per GPa, is rough.", "The remaining notes are on the crystal's structure and ground state.", "r²SCAN+rVV10 puts Cu's and Ag's filled d levels too high, so such a compound's gap is typically 0.6 to 1.1 eV too narrow, and can close."], "caution": "Some of these results are doubtful; see the notes after them.", "values": {"gap_slope_with_pressure_meV_per_GPa": -46.6, "gap_slope_with_log_volume_eV": 0.76, "least_direct_gap_slope_with_log_volume_eV": 0.61, "hydrostatic_bulk_modulus_GPa": 16.2}, "structure": {"cell": {"a": 13.882, "b": 12.588, "c": 6.883, "beta": 103.44}, "sites": [["Ag", "4a", 0.0007, 0.1819, 0.0146], ["C", "4a", 0.0655, 0.0633, 0.6009], ["C", "4a", 0.1273, 0.1512, 0.6168], ["C", "4a", 0.135, 0.4221, 0.9978], ["C", "4a", 0.1658, 0.4742, 0.519], ["C", "4a", 0.1972, 0.0526, 0.139], ["C", "4a", 0.1992, 0.3405, 0.0894], ["C", "4a", 0.2281, 0.1345, 0.6415], ["C", "4a", 0.2311, 0.1636, 0.1562], ["C", "4a", 0.2615, 0.4487, 0.6303], ["C", "4a", 0.264, 0.0312, 0.6521], ["C", "4a", 0.2963, 0.3667, 0.202], ["C", "4a", 0.327, 0.1898, 0.27], ["C", "4a", 0.326, 0.4735, 0.22], ["O", "4a", 0.4138, 0.2821, 0.868], ["O", "4a", 0.4452, 0.1247, 0.999], ["O", "4a", 0.4785, 0.1603, 0.7131], ["N", "4a", 0.0989, 0.0364, 0.1118], ["N", "4a", 0.1682, 0.2381, 0.0718], ["N", "4a", 0.3578, 0.2885, 0.2962], ["N", "4a", 0.4455, 0.1891, 0.8622], ["H", "4a", 0.0618, 0.4011, 0.9112], ["H", "4a", 0.0962, 0.2303, 0.6124], ["H", "4a", 0.1158, 0.4127, 0.4463], ["H", "4a", 0.2785, 0.2009, 0.6531], ["H", "4a", 0.286, 0.3669, 0.6475], ["H", "4a", 0.3422, 0.0162, 0.6669], ["H", "4a", 0.376, 0.1285, 0.3475], ["H", "4a", 0.3995, 0.493, 0.3075], ["H", "4a", 0.4863, 0.4258, 0.0788]], "relaxed_in": "r²SCAN+rVV10", "starting_structure": "a measured one from the Crystallography Open Database"}, "ground_state": {"method": "r²SCAN+rVV10", "program": "dft", "energy_above_hull_meV_per_atom": 376, "band_gap_eV": 1.55, "magnetic_order": "none"}, "notes_on_the_results": {"notes": ["With 2% less and more volume (steps of 0.02 in ln V), and the shape and atoms relaxed, the pressure changes by +0.36 and −0.29 GPa, which is a bulk modulus of 16.2 GPa. Each 1% of volume changes a by 0.18%, b by 0.37% and c by 0.53%, and the angles too.", "The r²SCAN+rVV10 gap changes by −17 meV when squeezed and by +14 meV when stretched, so dE/d ln V is 0.76 eV and dE/dP is −46.6 meV per GPa.", "The least direct gap changes by −14 meV when squeezed and by +10 meV when stretched, so its dE/d ln V is 0.61 eV and its dE/dP is −37.3 meV per GPa.", "A slope of under 1 eV in the volume is within the method's error, so even its sign is unsure.", "The remaining notes are on the crystal's structure and ground state.", "The crystal's relaxation moved far from the starting structure.", "Its volume ends 9% smaller than in the measured structure from which it began. The calculation leaves out thermal and zero-point expansion."]}, "run_times": {"this_property": ["r²SCAN+rVV10 relaxation in a fixed cell, 7 runs (60 atoms, 75 k-points): from 39 s (1 step) to 2.6 min (10 steps) on 16 vCPUs (AMD EPYC), summing to 13 min.", "r²SCAN+rVV10 single point with band energies, 3 runs (60 atoms, 24 k-points): from 25 s (bands at 42 k-points) to 30 s (bands at 41 k-points) on 16 vCPUs (AMD EPYC), summing to 83 s.", "Together these used 4.0 vCPU-hours."]}}